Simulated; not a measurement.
{"formula": "TaN", "space_group": "Fm-3m", "property": "relaxed structure and ground state", "method": {"name": "revPBE+D3", "program": "dft", "in_general": "The crystal is relaxed with density functional theory in a plane-wave PAW code, using revPBE+D3, with spin. That is revPBE, a GGA functional, with the D3(BJ) correction for dispersion forces. DFT starts from a learned potential's guess (PET-MAD or PET-OMat) where that lies near the starting structure, and from the starting structure too where the guess goes far. A few collinear magnetic orders are tried wherever a moment survives, and the relaxation keeps the starting symmetry unless such an order lowers it. All this is at 0 K, for perfectly ordered crystals, without zero-point energy, spin–orbit coupling or a Hubbard U."}, "values": {"volume_Å3_per_atom": 10.44, "density_g_per_cm3": 15.5, "formation_energy_eV_per_atom": -0.949, "band_gap_eV": 0.0, "magnetic_order": "none"}, "structure": {"cell": {"a": 4.371}, "sites": [["Ta", "4a", 0, 0, 0], ["N", "4b", 0.5, 0.5, 0.5]], "relaxed_in": "revPBE+D3", "starting_structure": "a calculated one from the Materials Project", "before_relaxation": {"space_group": "Fm-3m", "cell": {"a": 4.423}, "sites": [["Ta", "4a", 0, 0, 0], ["N", "4b", 0.5, 0.5, 0.5]]}}, "notes_on_the_results": {"notes": ["Relaxed TaN: space group Fm-3m, 2 atoms in the primitive cell, 10.44 Å³ per atom, 15.50 g/cm³", "Neighbours: Ta has 6 N at 2.19 Å and 12 Ta at 3.09 Å [TaN₆ octahedron]. N has 6 Ta at 2.19 Å.", "Formation energy: −0.949 eV per atom, from bcc Ta (space group Im-3m) and N₂ molecules.", "Magnetism: no moments. No lower state came from starting with parallel spins.", "Band gap (revPBE+D3): none, so it is a metal. The density of states at the Fermi level, averaged over about 0.1 eV, is 0.37 per eV per atom."]}, "run_times": {"this_calculation": ["revPBE+D3 single point, 4 runs (2 atoms): from 1 s (432 k-points, spin-polarised) to 3 s (14×14×14 k-mesh, spin-polarised, light settings) on 4 vCPUs (Intel Xeon), summing to 7 s.", "revPBE+D3 relaxation, 2 runs (2 atoms): 6 s (16×16×16 k-mesh, 5 steps) and 8 s (21×21×21 k-mesh, 4 steps) on 4 vCPUs (Intel Xeon).", "revPBE+D3 single point with band energies (2 atoms, 13×13×13 k-mesh, bands at 298 k-points): 2 s on 4 vCPUs (Intel Xeon).", "s-dftd3, D3 dispersion energies at several volumes (2 atoms): 1 s on 4 vCPUs (Intel Xeon).", "Together these used 96 vCPU-seconds."]}}